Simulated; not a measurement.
{"formula": "CuAl2AsSe2", "space_group": "I-4m2", "property": "band gap", "method": {"name": "HSE06, without phonons or spin–orbit coupling, but for the values that name the coupling", "program": "dft", "known_error": "In our tests on 80 compounds of Cu or Ag, HSE06 missed the measured gap by 0.35 eV on average, and was usually too narrow."}, "structure": {"cell": {"a": 3.954, "c": 16.908}, "sites": [["Cu", "2a", 0, 0, 0], ["Al", "4e", 0, 0, 0.3344], ["As", "2c", 0, 0.5, 0.25], ["Se", "4f", 0, 0.5, 0.5819]], "relaxed_in": "r²SCAN", "starting_structure": "a calculated one, made by putting other elements into a structure from the Materials Project or the Crystallography Open Database and relaxing it with the learned potential PET-OMat"}, "values": {"band_gap_eV": 1.83, "gap_type": "direct", "valence_top_at": "Γ", "conduction_bottom_at": "Γ", "least_direct_gap_eV": 1.83, "band_gap_with_spin_orbit_eV": 1.8}, "ground_state": {"method": "r²SCAN", "program": "dft", "energy_above_hull_meV_per_atom": 13, "band_gap_eV": 1.15, "magnetic_order": "none"}, "notes_on_the_results": {"notes": ["The gap with spin–orbit coupling is HSE06's, less the 0.03 eV that the coupling takes from the gap in r²SCAN on this structure."]}, "run_times": {"this_property": ["HSE06 single point with band energies (6 atoms, 147 k-points, bands at 3 k-points): 49 s on 16 vCPUs (AMD EPYC).", "r²SCAN+SOC single point with band energies (6 atoms, 64 k-points, with a search for the band edges): 32 s on 16 vCPUs (Intel Xeon).", "Together these used 22 vCPU-minutes.", "Of these, the runs added for a study of the band edges with spin–orbit coupling used 8.5 vCPU-minutes."]}}